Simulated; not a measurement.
{"formula": "BaNdSn2S6", "space_group": "Pmc2_1", "property": "refractive index and optical absorption", "method": {"name": "r²SCAN by independent particles, moved to HSE06's gap, without excitons, local fields, phonons or spin–orbit coupling", "program": "our DFT code", "known_error": "We have no test with 4f electrons held in the core, and in our tests on 54 other crystals with direct gaps over 1.2 eV, it missed the refractive index measured below the gap by 3% on average."}, "notes": ["The 4f electrons of Nd are held in the core, so every transition from or to them is missing, and the real crystal can absorb light below these onsets.", "The onsets share the error of HSE06's gap. In our tests on six semiconductors with 4f electrons in the core, HSE06's gap was narrower than the measured one, mostly an edge of absorption, by 0.35 eV on average and by up to 0.6.", "The remaining notes are on the crystal's structure and ground state.", "Nd is calculated as trivalent, with its 4f electrons held in the core, so their moment and levels are left out. Its PAW file is pslibrary's, regenerated with an added f projector that was set by agreement with VASP.", "The ground state's values with spin–orbit coupling are our DFT code's without it, plus the changes that VASP finds in r²SCAN, since our DFT code can't add it with our PAW files that hold 4f electrons in the core."], "caution": "Some of these results are doubtful; see the notes after them.", "structure": {"cell": {"a": 4.021, "b": 20.205, "c": 12.032}, "sites": [["Ba", "2a", 0, 0.0792, 0], ["Ba", "2a", 0, 0.3644, 0.4365], ["Nd", "2a", 0, 0.1216, 0.365], ["Nd", "2a", 0, 0.4197, 0.059], ["Sn", "2a", 0, 0.2517, 0.776], ["Sn", "2b", 0.5, 0.0901, 0.6748], ["Sn", "2b", 0.5, 0.2496, 0.1852], ["Sn", "2b", 0.5, 0.4238, 0.7349], ["S", "2a", 0, 0.0149, 0.7397], ["S", "2a", 0, 0.1653, 0.6028], ["S", "2a", 0, 0.2582, 0.0645], ["S", "2a", 0, 0.4924, 0.78], ["S", "2b", 0.5, 0.043, 0.4779], ["S", "2b", 0.5, 0.1228, 0.1875], ["S", "2b", 0.5, 0.1593, 0.8472], ["S", "2b", 0.5, 0.2317, 0.3867], ["S", "2b", 0.5, 0.3181, 0.6357], ["S", "2b", 0.5, 0.3639, 0.9157], ["S", "2b", 0.5, 0.3726, 0.2206], ["S", "2b", 0.5, 0.4761, 0.539]], "relaxed_in": "r²SCAN", "starting_structure": "a measured one from the Crystallography Open Database"}, "values": {"refractive_index_at_long_wavelengths": 2.7, "electronic_permittivity": 7.27, "refractive_index_at_589_nm": 2.97, "refractive_index_at_589_nm_by_polarisation": {"along a": 2.96, "along b": 2.97, "along c": 2.98}, "birefringence_at_long_wavelengths": 0.046, "birefringence_at_589_nm": 0.022, "abbe_number": null, "onset_of_direct_absorption_at_1_per_μm_eV": 1.7, "onset_above_band_gap_eV": 0.73, "onset_of_direct_absorption_at_10_per_μm_eV": 2.95, "direct_absorption_at_589_nm_per_μm": 3.2, "efficiency_of_an_ideal_solar_cell_0.5_μm_thick_by_direct_absorption_percent": 16.9}, "ground_state": {"method": "r²SCAN", "program": "our DFT code", "energy_above_hull_meV_per_atom": 0, "magnetic_order_without_4f_moments": "none"}, "notes_on_the_results": {"notes": ["Every transition is moved up by 0.41 eV, which makes the least direct gap 0.97 eV, as in HSE06. That is also its band gap.", "The transition across r²SCAN's least direct gap, at Γ, is forbidden or nearly so: its Kane energy 2|p|²/m is under 0.01 eV. The first transition at that point whose mean Kane energy is 1 eV or more lies 2.09 eV higher.", "Direct absorption that is under 1 per μm, but can still matter in a thick piece, begins at the least direct gap of 0.97 eV.", "Some polarisation reaches 1 per μm at 1.28 eV, but from 1.45 to 1.62 eV none does, and only at 1.97 eV do they all. By axis, it is first reached at 1.97 eV along a, 1.28 eV along b and 1.73 eV along c. In between, the strongest absorption falls back to 0.76 per μm, at 1.54 eV.", "Up to 8 eV, the mean ε₂, smoothed by 0.1 eV, has a peak of 11 at 5.6 eV.", "Light of 589 nm lies above the direct gap, so the index there is the real part of a complex one, which we haven't tested and which can change fast with the wavelength. The mean index rises by 0.1129 from 656 to 486 nm, for an Abbe number of 17.4, which doesn't count, since the crystal absorbs at or near those wavelengths.", "Sunlight (AM1.5G) offers 49.8 mA/cm² above the band gap of 0.97 eV, of which a film 500 nm thick on a mirror, with no reflection at its front, absorbs 27.5. With only the radiative loss of a perfect absorber with that gap, a film's efficiency would be 16.9%.", "A weaker band lies below the main absorption, and the onset at 1 per μm may be either's.", "The remaining notes are on the crystal's structure and ground state.", "At its size, the gap in r²SCAN is typically 20 to 40% too narrow, by our tests, and can be under half the real one."]}, "run_times": {"this_property": ["Our DFT code, HSE06 single point with band energies (40 atoms, 6 k-points, bands at 3 k-points): 7.0 min on 32 vCPUs (AMD EPYC).", "Our DFT code, r²SCAN single point with independent-particle optics (40 atoms, 42 k-points, 388 bands, k·p interpolation between the k-points): 2.3 min on 16 vCPUs (AMD EPYC).", "Our DFT code, r²SCAN single point with independent-particle optics (40 atoms, 42 k-points, 1 k-point for the optics, 99 empty bands): 89 s on 16 vCPUs (AMD EPYC).", "Together these used 4.8 vCPU-hours."]}}